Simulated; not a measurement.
{"material": "amorphous Hf₀.₉Al₀.₁O₁.₁₉N₀.₅₁ on monolayer MoS₂", "family": "amorphous insulators on monolayer channels", "design": {"channel": "MoS2", "host": "Hf", "guest": "Al", "share": 0.1, "nitrogen": 0.3}, "what": "one periodic stack of amorphous Hf₀.₉Al₀.₁O₁.₁₉N₀.₅₁ and monolayer MoS₂, with two interfaces", "formula": "Al4Hf37Mo12H8N22O51S24", "method": "A stack is periodic, with one perfect trigonal prismatic sheet of 12 formula units between the two faces of a film of the insulator. The film was melted and quenched alone by the learned potential PET-MAD, with every mass set to 25 u, and four hydrogens on each face, which extra anions balance (two H₂O in an oxide). Restraints kept it within 21 Å, the anions apart, and each hydrogen on an anion near its face. That potential, with D3's dispersion, laid the sheet on the film and set the stack's height. Then r²SCAN+rVV10 relaxed its atoms for up to about eight steps at Γ, and r²SCAN at one other k-point lined up the sheet and the film's middle by the potentials at their atoms. The insulator's edges are medians over 6 cells of the glass alone, which PET-MAD quenched and r²SCAN relaxed. They are from PBE0 with 1/ε∞ of exact exchange, in one snapshot of PET-MAD's zero-point and 300 K vibrations. The sheet is cut from the 2H crystal, as r²SCAN+rVV10 relaxes that. Its edges are the free sheet's in HSE06, each moved as spin–orbit coupling moves r²SCAN's. The code is our DFT code, but for the crystal, the spin–orbit shifts and the glass's ε∞, which are VASP's.", "check_against_measurements": {"summary": "This method failed its check, against 20 barriers for holes by photoemission on MoS₂ and WS₂ of one or more layers. A change of insulator was 1.31 eV off (root mean square), where 0.5 was allowed and predicting no change gives 1.28. The values were 1.0 eV off, and the worst, one each of TiO₂ and ZnO, 2.5 eV. Three changes of channel on silica were 0.95 eV off, against 0.57. Six conduction edges by internal photoemission were from 0.4 eV too low to 1.4 eV too high. These figures are from before hydrogen was tethered to the anions in the melt. The channel's gap, which the barrier for electrons subtracts, is unchecked, as are the density, the permittivity and the bonds.", "properties": {}}, "caveats": ["The barriers rest on the dipoles of the film's faces, which the potential and the assumed amount of hydrogen set, and the standard errors leave that out. The potential feels no long-range field, and nothing keeps a film unpolarised. So a stack's barriers are for the film's middle, between faces whose own can differ by 2 eV. An insulator that is grown on a sheet may meet it quite differently, and its screening of the sheet's gap isn't included.", "A stack has a gap if r²SCAN gives it over 0.3 eV at its one k-point. The others are averaged in, and the mean is unsound if they are the majority.", "By our own rule, a cell is partly crystallised if its cations' strongest Bragg peak is over half a perfect crystal's. Glassy ones have 0.15 to 0.4 of it, and some lie between.", "The hybrid's gaps of these glasses can miss those of real films by about 2 eV either way. Silica's is 9.9 eV against a measured 8.9 (Afanas'ev and Stesmans, 2000).", "The quick quench leaves defects in some films, such as molecules of water, or silicon with under four anions."], "against_photoemission": "This very pair wasn't compared. In the check's HfO₂ on multilayer MoS₂, the barrier for holes is 0.19 eV above the median of 2 series of measurements (whose values span 0.2 eV). Nitrogen moves the valence edge, and this design may miss by another amount.", "this_stack": {"electron_barrier_ev": 2.212, "hole_barrier_ev": 0.079, "r2scan_gap_at_one_k_point_ev": 1.423}, "mean_of_all_stacks": {"electron_barrier_ev": 1.854, "hole_barrier_ev": 0.437, "percent_with_a_gap": 100.0}, "partly_crystallised": false, "strongest_bragg_peak_of_the_cations": 0.311, "closest_pair_across_without_hydrogen": {"atoms": "S–O", "angstrom": 3.07}, "hydrogens_on_no_anion": 0, "oxygens_with_two_or_more_hydrogens": 0, "quench_ps": 14.1, "structure_from_learned_potential": {"lattice_angstrom": [[11.0, 0.0, 0.0], [-5.5, 9.526, 0.0], [0.0, 0.0, 24.849]], "sites_fractional": [["Mo", 0.1692, 0.6703, 0.0539], ["S", 0.8372, 0.3346, 0.9903], ["S", 0.835, 0.335, 0.1145], ["Mo", 0.3363, 0.0011, 0.0528], ["S", 0.0037, 0.668, 0.99], ["S", 0.0015, 0.6686, 0.1156], ["Mo", 0.1698, 0.1674, 0.0529], ["S", 0.8371, 0.8339, 0.9895], ["S", 0.8363, 0.8338, 0.1151], ["Mo", 0.338, 0.502, 0.0536], ["S", 0.0031, 0.1682, 0.9905], ["S", 0.0028, 0.1667, 0.1156], ["Mo", 0.502, 0.8335, 0.0531], ["S", 0.1701, 0.5042, 0.9932], ["S", 0.1697, 0.5019, 0.1161], ["Mo", 0.5037, 0.3347, 0.0526], ["S", 0.1699, 0.001, 0.9901], ["S", 0.1693, 0.0007, 0.1153], ["Mo", 0.6696, 0.6678, 0.0523], ["S", 0.3368, 0.335, 0.9906], ["S", 0.3371, 0.334, 0.1156], ["Mo", 0.8368, 1.0, 0.0527], ["S", 0.5023, 0.6679, 0.9901], ["S", 0.5046, 0.6689, 0.1157], ["Mo", 0.6689, 0.1668, 0.0525], ["S", 0.336, 0.8345, 0.9907], ["S", 0.337, 0.8362, 0.116], ["Mo", 0.8364, 0.5025, 0.0525], ["S", 0.5025, 0.1675, 0.99], ["S", 0.5031, 0.1682, 0.1151], ["Mo", 0.0028, 0.8339, 0.0525], ["S", 0.6696, 0.5012, 0.9898], ["S", 0.6696, 0.5019, 0.115], ["Mo", 0.0025, 0.3336, 0.0535], ["S", 0.6692, 0.9987, 0.991], ["S", 0.6697, 0.0008, 0.1152], ["N", 0.3093, 0.8633, 0.5678], ["O", 0.7446, 0.2848, 0.3476], ["O", 0.1705, 0.385, 0.8858], ["O", 0.6879, 0.9742, 0.6495], ["O", 0.1235, 0.8393, 0.3259], ["O", 0.3679, 0.9119, 0.7951], ["Hf", 0.3493, 0.5222, 0.6324], ["O", 0.257, 0.1632, 0.8146], ["O", 0.4164, 0.1844, 0.4171], ["Hf", 0.426, 0.6052, 0.5104], ["O", 0.3008, 0.6777, 0.3524], ["O", 0.4684, 0.7162, 0.5885], ["Hf", 0.2877, 0.7339, 0.7436], ["O", 0.7669, 0.7859, 0.6821], ["O", 0.9773, 0.0389, 0.8652], ["Hf", 0.5967, 0.8879, 0.8217], ["O", 0.4335, 0.7944, 0.4818], ["N", 0.6893, 0.3181, 0.4732], ["O", 0.0098, 0.9634, 0.7595], ["N", 0.7797, 0.5627, 0.5553], ["Hf", 0.7671, 0.2258, 0.7972], ["Hf", 0.3529, 0.2848, 0.7411], ["O", 0.314, 0.0793, 0.7267], ["N", 0.2461, 0.1749, 0.3357], ["Hf", 0.268, 0.01, 0.3624], ["O", 0.5139, 0.3078, 0.6823], ["Hf", 0.9552, 0.7852, 0.7001], ["O", 0.9101, 0.1104, 0.5976], ["O", 0.454, 0.012, 0.3521], ["Hf", 0.1613, 0.9082, 0.5918], ["Hf", 0.9715, 0.7562, 0.3794], ["O", 0.5961, 0.804, 0.399], ["Al", 0.8247, 0.9376, 0.6306], ["O", 0.8217, 0.4304, 0.8023], ["Hf", 0.8592, 0.2249, 0.3071], ["Hf", 0.628, 0.6789, 0.746], ["O", 0.961, 0.1642, 0.6927], ["Al", 0.4546, 0.2044, 0.6216], ["Hf", 0.8912, 0.4945, 0.4659], ["Hf", 0.6812, 0.6151, 0.6205], ["Hf", 0.593, 0.4296, 0.5147], ["O", 0.6301, 0.0317, 0.5417], ["O", 0.8675, 0.0621, 0.3322], ["O", 0.5345, 0.4661, 0.7658], ["Hf", 0.1124, 0.367, 0.4959], ["O", 0.1329, 0.2105, 0.5392], ["Hf", 0.6041, 0.1912, 0.4037], ["N", 0.1544, 0.25, 0.4327], ["O", 0.5058, 0.492, 0.357], ["O", 0.0682, 0.9637, 0.4039], ["Hf", 0.9305, 0.5249, 0.5999], ["N", 0.1256, 0.5506, 0.7841], ["Hf", 0.6889, 0.425, 0.74], ["O", 0.761, 0.9013, 0.7739], ["N", 0.2695, 0.1132, 0.6095], ["N", 0.816, 0.6631, 0.7674], ["O", 0.0045, 0.9573, 0.6453], ["Hf", 0.6733, 0.9215, 0.4801], ["O", 0.776, 0.8018, 0.5833], ["O", 0.9692, 0.3655, 0.4435], ["Hf", 0.1417, 0.5156, 0.3862], ["O", 0.622, 0.0361, 0.4301], ["O", 0.7439, 0.2619, 0.7126], ["O", 0.5648, 0.2355, 0.7808], ["N", 0.0388, 0.5686, 0.5273], ["Hf", 0.064, 0.1436, 0.3633], ["O", 0.2536, 0.5819, 0.6864], ["O", 0.0287, 0.7256, 0.6327], ["O", 0.9837, 0.4054, 0.6548], ["O", 0.8, 0.3069, 0.5794], ["O", 0.248, 0.4754, 0.5604], ["O", 0.5509, 0.1133, 0.638], ["Hf", 0.8821, 0.8514, 0.8345], ["O", 0.5007, 0.4896, 0.5778], ["Hf", 0.1016, 0.384, 0.7213], ["O", 0.6801, 0.7886, 0.8603], ["O", 0.4038, 0.8773, 0.6851], ["N", 0.6383, 0.7196, 0.4918], ["Hf", 0.3652, 0.3301, 0.3979], ["N", 0.8789, 0.9722, 0.4814], ["Hf", 0.1174, 0.2302, 0.8386], ["N", 0.2505, 0.5457, 0.4563], ["Hf", 0.1184, 0.1675, 0.6209], ["N", 0.9499, 0.2191, 0.7915], ["N", 0.0729, 0.3463, 0.3292], ["O", 0.2627, 0.8634, 0.4289], ["Al", 0.9131, 0.0592, 0.7509], ["N", 0.0727, 0.8784, 0.5176], ["O", 0.5297, 0.2507, 0.5568], ["Hf", 0.2268, 0.7564, 0.5], ["O", 0.8374, 0.2264, 0.2316], ["O", 0.7882, 0.5456, 0.6686], ["Hf", 0.491, 0.9037, 0.6089], ["O", 0.4725, 0.7237, 0.7734], ["Hf", 0.8438, 0.7654, 0.5107], ["N", 0.2432, 0.3297, 0.6727], ["O", 0.6359, 0.0333, 0.7633], ["O", 0.5268, 0.5872, 0.6769], ["O", 0.0126, 0.5959, 0.3967], ["O", 0.2319, 0.3599, 0.7741], ["Hf", 0.4308, 0.8409, 0.3955], ["N", 0.8139, 0.6362, 0.4421], ["Hf", 0.0832, 0.0596, 0.4837], ["N", 0.6668, 0.0888, 0.8679], ["Hf", 0.2046, 0.9581, 0.7949], ["N", 0.1144, 0.7741, 0.7415], ["Al", 0.6583, 0.2056, 0.5349], ["N", 0.7924, 0.7372, 0.3393], ["Hf", 0.8104, 0.1953, 0.6432], ["Hf", 0.5048, 0.084, 0.7216], ["Hf", 0.6299, 0.6404, 0.4096], ["N", 0.4671, 0.4615, 0.4637], ["Hf", 0.9871, 0.636, 0.8011], ["N", 0.0448, 0.8078, 0.8466], ["H", 0.7483, 0.6706, 0.3076], ["H", 0.1364, 0.3775, 0.2959], ["H", 0.8019, 0.8314, 0.3281], ["H", 0.8266, 0.2507, 0.1954], ["H", 0.1482, 0.5093, 0.817], ["H", 0.5862, 0.1011, 0.8819], ["H", 0.7275, 0.1011, 0.9007], ["H", 0.1784, 0.4356, 0.9185]]}, "structure_after_r2scan": {"lattice_angstrom": [[11.0, 0.0, 0.0], [-5.5, 9.526, 0.0], [0.0, 0.0, 24.849]], "sites_fractional": [["Mo", 0.1613, 0.6844, 0.055], ["S", 0.8283, 0.3496, 0.9916], ["S", 0.8278, 0.351, 0.1166], ["Mo", 0.3284, 0.0169, 0.0545], ["S", 0.9954, 0.6838, 0.9914], ["S", 0.9944, 0.684, 0.1175], ["Mo", 0.162, 0.1836, 0.0543], ["S", 0.8286, 0.8504, 0.9914], ["S", 0.8287, 0.8495, 0.1174], ["Mo", 0.329, 0.5166, 0.0549], ["S", 0.9942, 0.1828, 0.9919], ["S", 0.996, 0.1832, 0.1177], ["Mo", 0.4942, 0.849, 0.0552], ["S", 0.1616, 0.518, 0.9932], ["S", 0.1617, 0.5168, 0.1177], ["Mo", 0.4955, 0.3501, 0.0545], ["S", 0.1621, 0.017, 0.9912], ["S", 0.1616, 0.0168, 0.1171], ["Mo", 0.6617, 0.6836, 0.0543], ["S", 0.3295, 0.3504, 0.9918], ["S", 0.3288, 0.3495, 0.1175], ["Mo", 0.829, 0.0165, 0.0551], ["S", 0.4945, 0.6832, 0.9917], ["S", 0.4954, 0.6828, 0.1177], ["Mo", 0.6611, 0.1828, 0.0547], ["S", 0.3284, 0.8499, 0.9918], ["S", 0.3279, 0.8506, 0.1178], ["Mo", 0.8285, 0.5177, 0.0542], ["S", 0.4952, 0.1831, 0.9915], ["S", 0.4949, 0.1833, 0.1174], ["Mo", 0.9952, 0.8502, 0.0542], ["S", 0.6618, 0.5172, 0.9913], ["S", 0.6619, 0.5172, 0.1171], ["Mo", 0.9948, 0.3493, 0.0549], ["S", 0.6612, 0.0149, 0.9931], ["S", 0.6615, 0.0162, 0.1179], ["N", 0.3096, 0.8531, 0.5656], ["O", 0.7507, 0.2852, 0.3467], ["O", 0.1686, 0.3682, 0.8898], ["O", 0.688, 0.9668, 0.6495], ["O", 0.1279, 0.8366, 0.3264], ["O", 0.3684, 0.8989, 0.7972], ["Hf", 0.3544, 0.5161, 0.6326], ["O", 0.2569, 0.1539, 0.8162], ["O", 0.4205, 0.1839, 0.4154], ["Hf", 0.4314, 0.6033, 0.5104], ["O", 0.3056, 0.6718, 0.3544], ["O", 0.4742, 0.712, 0.589], ["Hf", 0.2891, 0.7262, 0.7422], ["O", 0.7692, 0.7799, 0.682], ["O", 0.9747, 0.0305, 0.8663], ["Hf", 0.5934, 0.8806, 0.8186], ["O", 0.4405, 0.7933, 0.4797], ["N", 0.6913, 0.3136, 0.4721], ["O", 0.0103, 0.9575, 0.7605], ["N", 0.7839, 0.5573, 0.554], ["Hf", 0.769, 0.2198, 0.7951], ["Hf", 0.354, 0.2764, 0.742], ["O", 0.3137, 0.0704, 0.7278], ["N", 0.2466, 0.1749, 0.3353], ["Hf", 0.2718, 0.0111, 0.3614], ["O", 0.5122, 0.2951, 0.6823], ["Hf", 0.9594, 0.7816, 0.6996], ["O", 0.9095, 0.102, 0.5973], ["O", 0.4578, 0.0118, 0.3502], ["Hf", 0.1633, 0.8996, 0.5899], ["Hf", 0.9792, 0.7578, 0.3807], ["O", 0.6028, 0.8046, 0.3973], ["Al", 0.8253, 0.9302, 0.6307], ["O", 0.823, 0.423, 0.8005], ["Hf", 0.8635, 0.2246, 0.3057], ["Hf", 0.63, 0.6727, 0.7454], ["O", 0.964, 0.1577, 0.6921], ["Al", 0.4547, 0.198, 0.6199], ["Hf", 0.8926, 0.4906, 0.4669], ["Hf", 0.6862, 0.6096, 0.6195], ["Hf", 0.595, 0.4252, 0.5135], ["O", 0.6316, 0.0273, 0.5412], ["O", 0.869, 0.0625, 0.3316], ["O", 0.5352, 0.4594, 0.765], ["Hf", 0.1108, 0.3695, 0.4989], ["O", 0.1295, 0.2092, 0.5392], ["Hf", 0.6073, 0.1894, 0.4019], ["N", 0.159, 0.2549, 0.4322], ["O", 0.5121, 0.4905, 0.356], ["O", 0.0759, 0.9652, 0.404], ["Hf", 0.9342, 0.5182, 0.6], ["N", 0.1262, 0.5423, 0.7827], ["Hf", 0.6901, 0.4191, 0.7393], ["O", 0.7608, 0.8966, 0.7723], ["N", 0.2687, 0.1046, 0.6085], ["N", 0.8177, 0.6574, 0.7673], ["O", 0.0058, 0.9512, 0.6456], ["Hf", 0.6791, 0.921, 0.4785], ["O", 0.7805, 0.7963, 0.583], ["O", 0.9704, 0.3628, 0.4428], ["Hf", 0.1447, 0.512, 0.388], ["O", 0.6252, 0.0362, 0.4292], ["O", 0.7428, 0.2548, 0.7113], ["O", 0.5642, 0.2284, 0.7803], ["N", 0.0416, 0.5553, 0.5279], ["Hf", 0.0664, 0.1448, 0.3639], ["O", 0.2551, 0.5745, 0.6854], ["O", 0.0316, 0.7193, 0.6328], ["O", 0.985, 0.3969, 0.6542], ["O", 0.7994, 0.3012, 0.5789], ["O", 0.254, 0.4717, 0.5613], ["O", 0.5516, 0.1072, 0.6361], ["Hf", 0.8822, 0.8452, 0.8327], ["O", 0.5058, 0.4858, 0.5766], ["Hf", 0.1049, 0.377, 0.7204], ["O", 0.6758, 0.7762, 0.8559], ["O", 0.403, 0.8723, 0.684], ["N", 0.6432, 0.7204, 0.4909], ["Hf", 0.3703, 0.3303, 0.3973], ["N", 0.8847, 0.9713, 0.4796], ["Hf", 0.1159, 0.22, 0.8386], ["N", 0.2509, 0.5485, 0.46], ["Hf", 0.1203, 0.1613, 0.6206], ["N", 0.95, 0.2106, 0.7911], ["N", 0.0737, 0.3456, 0.3286], ["O", 0.2715, 0.8643, 0.4283], ["Al", 0.9142, 0.0527, 0.75], ["N", 0.0736, 0.8761, 0.5166], ["O", 0.5295, 0.2452, 0.5554], ["Hf", 0.2328, 0.747, 0.4968], ["O", 0.845, 0.2205, 0.2284], ["O", 0.7893, 0.5377, 0.6681], ["Hf", 0.4915, 0.8972, 0.6078], ["O", 0.4718, 0.7163, 0.7709], ["Hf", 0.8471, 0.7625, 0.5099], ["N", 0.2468, 0.3226, 0.6728], ["O", 0.6352, 0.0276, 0.7612], ["O", 0.5315, 0.5786, 0.6763], ["O", 0.0245, 0.6014, 0.4007], ["O", 0.2308, 0.3494, 0.7746], ["Hf", 0.4383, 0.8426, 0.3939], ["N", 0.8155, 0.6324, 0.4413], ["Hf", 0.0888, 0.0605, 0.4838], ["N", 0.6711, 0.0809, 0.8665], ["Hf", 0.2098, 0.9506, 0.7962], ["N", 0.1162, 0.7688, 0.7422], ["Al", 0.6584, 0.2006, 0.5338], ["N", 0.8003, 0.736, 0.3389], ["Hf", 0.8104, 0.1877, 0.6416], ["Hf", 0.5066, 0.0806, 0.7194], ["Hf", 0.6347, 0.64, 0.408], ["N", 0.4712, 0.462, 0.4626], ["Hf", 0.988, 0.63, 0.8007], ["N", 0.0436, 0.7996, 0.8471], ["H", 0.755, 0.6658, 0.3084], ["H", 0.1419, 0.3819, 0.2968], ["H", 0.8086, 0.8281, 0.3258], ["H", 0.8153, 0.2619, 0.2011], ["H", 0.1474, 0.5013, 0.8159], ["H", 0.5964, 0.0985, 0.883], ["H", 0.7379, 0.0916, 0.8969], ["H", 0.1709, 0.4347, 0.9154]]}, "definitions": "The barrier for holes is the channel's valence edge less the insulator's, and that for electrons is the insulator's conduction edge less the channel's. By our own rule, the glass's valence edge passes over one filled level for every 20 anions, which in oxides usually puts it 0.2 to 0.7 eV under the highest, and with nitrogen can put it further. Its conduction edge passes over up to as many empty levels that are spread over fewer than ten atoms.", "run_times": ["r²SCAN and HSE06 on the channel in our DFT code, 2 runs (3 to 12 atoms): 8 to 30 s each on 16 vCPUs (AMD EPYC, Intel Xeon).", "melt, quench and vibrations of the glass with PET-MAD, 6 runs (105 atoms): 884 to 3,028 s each on 4 vCPUs (AMD EPYC, Intel Xeon).", "r²SCAN relaxation of the glass in our DFT code, 6 runs (105 atoms): 165 to 512 s each on 16 vCPUs (AMD EPYC, Intel Xeon).", "levels of the glass in our DFT code, once with HSE06 and twice with dielectric-dependent PBE0, 6 runs (105 atoms): 536 to 952 s each on 16 vCPUs (AMD EPYC, Intel Xeon).", "melt and quench of the film with PET-MAD, 16 runs (122 atoms): 1,009 to 1,799 s each on 4 vCPUs (AMD EPYC, Intel Xeon).", "relaxation of the sheet on the film with PET-MAD and D3, 16 runs (158 atoms): 444 to 797 s each on 4 vCPUs (AMD EPYC).", "r²SCAN+rVV10 relaxation of the stack in our DFT code, 16 runs (158 atoms): 113 to 190 s each on 16 vCPUs (AMD EPYC, Intel Xeon)."]}